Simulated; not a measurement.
{"formula": "MoGa12", "space_group": "Im-3m", "property": "relaxed structure and formation energy", "method": {"name": "r²SCAN", "program": "dft", "known_error": "On alloys and other crystals with few anions or none in our tests, it missed measured formation enthalpies by 0.05 eV per atom and volumes by 1.5% on average. Its competing phases and elements may have used any of our builds. Put on one zero, their energies agreed within 0.13 meV per atom in nine of ten, but about one magnetic run in fifty ended in another state."}, "notes": ["The hull is built from a list of measured and predicted phases of these elements, in the same method. Most of those were relaxed by a learned potential and then loosely by DFT, which in a few left the potential's cell as it was.", "In our tests the cohesive energies of 22 transition metals missed by 0.4 eV per atom on average, and a compound carries its elements' errors in proportion.", "The states at the Fermi level are averaged over about 0.1 eV.", "The formation energy is relative to bcc Mo and α-Ga."], "values": {"formation_energy_eV_per_atom": -0.039, "energy_above_hull_meV_per_atom": 28, "cohesive_energy_eV_per_atom": 3.09, "band_gap_eV": 0.0, "states_at_fermi_level_per_eV_per_atom": 0.14, "unenhanced_sommerfeld_coefficient_mJ_per_K2_per_mol_of_atoms": 0.33, "density_g_per_cm3": 6.73, "volume_Å3_per_atom": 17.71, "magnetic_order": "none", "dimensions_of_bonding": 3, "is_polar": false, "nearest_neighbours_Å": {"Ga–Ga": 2.71, "Mo–Ga": 2.76}, "neighbours": {"Mo": "12 Ga at 2.76 Å [cuboctahedron]", "Ga": "8 Ga (4 at 2.71 and 4 at 2.76 Å) and 1 Mo at 2.76 Å"}, "lowest_mixture_of_other_formulas": [{"formula": "Ga", "share_of_atoms": 0.615}, {"formula": "MoGa4", "space_group": "Im-3m", "share_of_atoms": 0.385, "formation_energy_eV_per_atom": -0.175, "structure_is_by_analogy": true}], "energy_above_that_mixture_meV_per_atom": 28}, "structure": {"cell": {"a": 7.723}, "sites": [["Mo", "2a", 0, 0, 0], ["Ga", "24h", 0, 0.2523, 0.2523]], "relaxed_in": "r²SCAN", "before_relaxation": {"source": "a calculated one, made by putting other elements into a structure from the Materials Project or the Crystallography Open Database and relaxing it with the learned potential PET-OMat", "space_group": "Im-3", "cell": {"a": 7.693}, "sites": [["Mo", "2a", 0, 0, 0], ["Ga", "24g", 0, 0.1946, 0.3052]]}}, "notes_on_the_results": {"notes": ["DFT reaches this structure both by itself and after a learned potential has taken the relaxation's first steps. No distortion of lower symmetry was looked for, except any that an order of spins or orbitals brings, so the crystal may be unstable against one.", "The crystal's relaxation began in space group Im-3 with 13 atoms in the primitive cell, and ended within 0.03 Å of the higher symmetry of space group Im-3m.", "No other structure of this formula was found to lie lower.", "No lower state came from starting with parallel or opposed spins.", "It has no gap, as the valence and conduction bands overlap, by at least 0.66 eV."]}, "run_times": {"relaxation_and_ground_state": ["The learned potential PET-MAD, first guess at the structure, which DFT may not use (13 atoms): 14 s on 4 vCPUs (Intel Xeon).", "r²SCAN single point, 7 runs: from 9 s (13 atoms, 6×6×6 k-mesh, light settings) to 69 s (26 atoms, 108 k-points, spin-polarised, light settings) on 4 vCPUs (Intel Xeon), summing to 2.8 min.", "r²SCAN relaxation, 4 runs (13 atoms): from 14 s (4×4×4 k-mesh, 8 steps) to 24 s (8×8×8 k-mesh, 4 steps) on 4 vCPUs (Intel Xeon 6975P-C), summing to 70 s.", "r²SCAN single point with band energies, 4 runs (13 atoms, 6×6×6 k-mesh): from 10 s (bands at 31 k-points) to 62 s (bands at 192 k-points) on 4 vCPUs (Intel Xeon), summing to 1.8 min.", "Together these used 24 vCPU-minutes."]}}